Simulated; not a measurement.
{"formula": "SrNiRhSn2", "space_group": "P4/nmm", "property": "electric field gradients and quadrupole couplings", "method": {"name": "r²SCAN", "program": "our DFT code", "known_error": "In our tests on 74 crystals, 83 quadrupole couplings of various elements lay typically 10% from the measured ones, and within 25% four times in five, though small ones can be far off."}, "notes": ["The gradients are for atoms at rest. Vzz is the tensor's principal value of largest size. A coupling is the size of eQVzz/h, for the isotope's tabulated quadrupole moment Q (Stone, IAEA, INDC(NDS)-0833, 2021). A site's number counts its element's sites in the structure's order.", "Spin–orbit coupling is left out, which can move the gradients at and beside Sn. In our tests it moved some heavy elements' by next to nothing, and Bi's in Bi₂Se₃ by over half.", "The gradient at Ni is less sure than the known error says. In our repeats of gradients over 0.3 × 10²¹ V/m² that passed our other checks, our DFT code's and VASP's sizes differed by over a quarter at 17 of 48 sites of Ni and 12 of 44 of Ir, against 4% of all others."], "caution": "Some of these results are doubtful; see the notes after them.", "structure": {"origin_choice": 2, "cell": {"a": 4.472, "c": 10.631}, "sites": [["Sr", "2c", 0.25, 0.25, 0.2476], ["Ni", "2c", 0.25, 0.25, 0.6248], ["Rh", "2a", 0.75, 0.25, 0], ["Sn", "2b", 0.75, 0.25, 0.5], ["Sn", "2c", 0.25, 0.25, 0.8691]], "relaxed_in": "r²SCAN", "starting_structure": "a calculated one from the Open Quantum Materials Database"}, "values": {"sites": {"Sr": {"Vzz_1e21_V_per_m2": -0.25, "asymmetry": 0.0, "isotope": "87Sr", "quadrupole_coupling_size_MHz": 1.84, "highest_NQR_line_MHz": 0.306}, "Ni": {"Vzz_1e21_V_per_m2": -2.71, "asymmetry": 0.0, "Vzz_axis": "along c (towards a neighbouring Sn)", "isotope": "61Ni", "quadrupole_coupling_size_MHz": 10.6, "highest_NQR_line_MHz": 5.3}, "Rh": {"Vzz_1e21_V_per_m2": 0.83, "asymmetry": 0.0}, "Sn1": {"Vzz_1e21_V_per_m2": -13.7, "asymmetry": 0.0}, "Sn2": {"Vzz_1e21_V_per_m2": -5.23, "asymmetry": 0.0}}}, "ground_state": {"method": "r²SCAN", "program": "our DFT code", "energy_above_hull_meV_per_atom": 0, "magnetic_order": "none"}, "notes_on_the_results": {"notes": ["At Ni, a coarser mesh of k-points changes the gradient by 7%.", "By Löwdin's projections, Ni's d orbitals hold 8.96 electrons, and dxy + dx²−y² − (dxz + dyz)/2 − dz² is −0.08, with z along the axis of Vzz. These counts move charge from anions to cations, so they compare only between sites with like neighbours, and to about 0.03 electron. A positive imbalance makes Vzz more positive, but uneven p orbitals, which aren't counted, often outweigh it.", "At Sr, Rh, Sn1 and Sn2, a coarser mesh of k-points may change the gradient by up to a quarter, or by 0.04 × 10²¹ V/m² where it is small."]}, "run_times": {"this_property": ["Our DFT code, r²SCAN single point with electric field gradients (10 atoms, 1,960 k-points): 25 s on 16 vCPUs (AMD EPYC).", "Our DFT code, r²SCAN single point with electric field gradients (10 atoms, 864 k-points): 38 s on 4 vCPUs (AMD EPYC).", "Our DFT code, r²SCAN single point (10 atoms, 432 k-points): 33 s on 4 vCPUs (AMD EPYC).", "Together these used 11 vCPU-minutes."]}}